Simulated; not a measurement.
{"formula": "ThO2", "space_group": "Pnma", "property": "refractive index and optical absorption", "method": {"name": "r²SCAN by independent particles, moved to HSE06's gap, without excitons, local fields, phonons or spin–orbit coupling", "program": "dft", "known_error": "In our tests on 54 crystals with direct gaps over 1.2 eV, it missed the refractive index measured below the gap by 3% on average, while Abbe numbers were about a quarter too high, and absorption near the edge was often only half the measured."}, "notes": ["The remaining notes are on the crystal's structure and ground state.", "A real form can lie above another if it is made at high pressure or temperature. DFT can also misrank two forms, as r²SCAN puts rutile above anatase, and hcp Co above bcc.", "The gap in r²SCAN is typically 20 to 30% too narrow, by our tests."], "caution": "Some of these results are doubtful; see the notes after them.", "structure": {"cell": {"a": 6.155, "b": 3.765, "c": 7.109}, "sites": [["Th", "4c", 0.2486, 0.25, 0.1], ["O", "4c", 0.0177, 0.25, 0.8418], ["O", "4c", 0.1381, 0.25, 0.4246]], "relaxed_in": "r²SCAN", "starting_structure": "a calculated one from the Materials Project"}, "values": {"refractive_index_at_long_wavelengths": 2.14, "electronic_permittivity": 4.59, "refractive_index_at_589_nm": 2.18, "refractive_index_at_589_nm_by_polarisation": {"along a": 2.19, "along b": 2.18, "along c": 2.17}, "birefringence_at_long_wavelengths": 0.022, "birefringence_at_589_nm": 0.025, "abbe_number": 43, "onset_of_direct_absorption_at_1_per_μm_eV": 5.49, "onset_above_band_gap_eV": 0.45, "onset_of_direct_absorption_at_10_per_μm_eV": 6.37, "direct_absorption_at_589_nm_per_μm": 0, "efficiency_of_an_ideal_solar_cell_0.5_μm_thick_by_direct_absorption_percent": 0.0}, "measured": ["Measured on ThO2 (Fm-3m): electronic permittivity 4.7 (295 K, infrared ellipsometry).", "Measured on ThO2 (Fm-3m): electronic permittivity 4.3 (square of refractive index above lattice frequencies).", "Measured on ThO2 (thorianite, fluorite type, Fm-3m): refractive index 2.2 (at 589 nm, natural mineral, index varies).", "Measured on ThO2 (Fm-3m): refractive index 2.2 (visible spectrum).", "Measured on ThO2 (Fm-3m): refractive index 2.17 (at 589 nm).", "Measured on ThO2 (thorianite, Fm-3m): refractive index 2.2 (at 589 nm).", "Measured on ThO2 (Fm-3m): refractive index 2.07 (single crystal, at 589.3 nm).", "Measured on ThO2 (Fm-3m): refractive index 2.105 (single crystal, at 589.3 nm, immersion)."], "ground_state": {"method": "r²SCAN", "program": "dft", "energy_above_hull_meV_per_atom": 134, "magnetic_order": "none"}, "notes_on_the_results": {"notes": ["Every transition is moved up by 1.02 eV, which makes the least direct gap 5.04 eV, as in HSE06. That is also its band gap.", "The transition across r²SCAN's least direct gap, at Γ, is forbidden or nearly so: its Kane energy 2|p|²/m is under 0.01 eV. The first transition at that point whose mean Kane energy is 1 eV or more lies 0.74 eV higher.", "Direct absorption that is under 1 per μm, but can still matter in a thick piece, begins at the least direct gap of 5.04 eV.", "Some polarisation reaches 1 per μm at 5.45 eV, and at 5.56 eV all of them do, a spread of 0.11 eV. By axis, it is first reached at 5.56 eV along a, 5.45 eV along b and 5.49 eV along c.", "Up to 12 eV, the mean ε₂, smoothed by 0.1 eV, has peaks of 6.8 at 7.6 eV and 6.8 at 11.1 eV.", "Spin–orbit coupling, which is left out, narrows the least direct gap by 0.06 eV, and may move the onsets by as much.", "The onsets share the error of HSE06's gap. In our tests on crystals other than halides to which it gave 4 to 6 eV, HSE06 missed 14 measured band gaps by 0.4 eV on average, nearly always too narrow, and 28 edges of absorption by as much, either way.", "The remaining notes are on the crystal's structure and ground state.", "The crystal lies 134 meV per atom above another structure of this formula, a measured one (COD 1541590) in space group Fm-3m."]}, "run_times": {"this_property": ["HSE06 single point with band energies (12 atoms, 45 k-points, bands at 7 k-points): 13 s on 16 vCPUs (AMD EPYC).", "r²SCAN single point with independent-particle optics (12 atoms, 108 k-points, 133 bands, k·p interpolation between the k-points): 73 s on 4 vCPUs (AMD EPYC).", "r²SCAN single point with independent-particle optics (12 atoms, 108 k-points, 1 k-point for the optics, 70 empty bands): 16 s on 4 vCPUs (AMD EPYC).", "Together these used 9.4 vCPU-minutes."]}}